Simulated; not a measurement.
{"material": "amorphous SiO₂/largely crystalline HfO₂ with an oxide layer of 75% V and 25% Sn", "family": "dipole layers between amorphous silica and largely crystalline hafnia", "design": {"dopant": "Sn", "codopant": "V", "share": 75}, "added_cations_1e14_per_cm2": {"Sn": 1.81, "V": 5.44}, "method": "Learned potentials made this structure. NEP89 quenched the two films, and PET-MAD relaxed them, and then, with every mass set to 25 u, melted the middle of the stack at 5000 K, held it at 3200 K for 4.5 ps, cooled it to 1400 K in 9 ps and then to 100 K, and relaxed it. r²SCAN at 500 eV (PAW, Γ point, dipole correction) then relaxed it for up to 12 steps, towards 0.12 eV/Å. Atoms tagged 0 stayed where the potentials put them, and those tagged 2 moved as one body. The undoped stacks' and crystalline oxides' values were calculated beforehand in the DFT code, with the same PAW files. A threshold shift is the vacuum step of a blank, which is the same stack with a layer of HfO₂, less this stack's.", "check_against_measurements": "This method missed its check: for six elements, differences between mean shifts were 0.32 V off, where 0.25 was allowed and predicting no change gives 0.44. That supports a large change's direction, and not its size. The other quantities are unchecked. No measured shift was compared for Sn. No measured shift was compared for V.", "limits": "There is no silicon channel, gate metal or fixed charge, and the layer was put at the interface by hand. The potentials have no explicit long-range electrostatics. PET-MAD's energies favour large dipoles more than r²SCAN's do, so it probably exaggerates differences between layers. The slab's free faces can set its gap. The melt's height is fixed by an assumed volume for each oxide, which the added thickness mostly repeats.", "note": "This is one small glass. Its step scatters from glass to glass by 0.6 to 1.2 V, depending on the layer, so only the mean of many is a prediction. A state's shares are as the DFT code divides it among the atoms, and another division would give other shares.", "zero_of_the_shifts": "The blank only adds HfO₂ to HfO₂, which should shift nothing, yet its vacuum step lies 0.26 ± 0.05 V from that of the stack with no layer, for an unknown cause. So the zero of these shifts is unsure by about that much, and those from the blank were mostly more negative than the measured ones. This layer's mean shift is negative from the blank and positive from the stack with no layer, so the calculation doesn't show which way it moves a threshold.", "threshold_shift_of_all_cells_V": {"mean": -0.144, "standard_error": 0.078, "cells": 119, "mean_from_the_stack_with_no_layer": 0.134}, "r2SCAN": {"vacuum_step_hafnia_less_silica_eV": -1.442, "slab_gap_eV": 1.849, "highest_filled_state_shares": {"O": 0.94, "Si": 0.01, "Hf": 0.05, "V": 0.01, "Sn": 0.0}, "lowest_empty_state_shares": {"O": 0.28, "Si": 0.01, "Hf": 0.01, "V": 0.69, "Sn": 0.0}, "threshold_shift_V": -0.486, "largest_force_left_eV_per_angstrom": 0.099, "dopants": {"Sn": {"effective_coordination_number": 5.31, "oxygen_bond_angstrom": 2.046, "share_of_its_oxygens_on_Si": 0.18, "share_of_its_oxygens_on_Hf": 0.82}, "V": {"effective_coordination_number": 3.86, "oxygen_bond_angstrom": 1.722, "share_of_its_oxygens_on_Si": 0.36, "share_of_its_oxygens_on_Hf": 0.32}}, "Si_O_Si_bridges": 42, "oxygens_on_one_Si": 12, "O_O_bonds": 0}, "structure_from_the_learned_potentials": {"cell_angstrom": [10.5, 10.5, 30.0], "elements": "O O O O Si O O Si Si Si O O Si O O O O Si Si O O O O O Si Si O Si O O O O O Si Si Si O Si Si Si Si O O O O O O Si O O O O O O O O O O Si Si Si O O Si O O Si O O O Si O O O O O Hf O O Hf O O O O Hf O O O O O O O Hf O Hf O Hf O O Hf O O Hf Hf Hf Hf O Hf Hf O O Hf O O Hf O O O O O O Hf Hf O Hf O O O O O Hf Hf Hf O O Hf O Hf O O Hf O O O O O O O V O V O O O O O Sn Sn V V O O V O O O O V O O O", "tags": "101101000001100010010001011001010111111110001101100101011110111010010001211112222122122111112211122211121112211212122121211121121212222212211222111111111111111111111111111", "positions_angstrom": [[2.676, 5.318, 10.631], [8.428, 9.501, 7.546], [1.152, 2.763, 9.768], [8.358, 5.532, 15.822], [6.46, 1.243, 6.07], [8.603, 8.718, 12.181], [7.334, 5.438, 5.786], [0.918, 10.482, 6.584], [5.293, 10.36, 8.314], [8.407, 6.592, 6.245], [3.147, 2.494, 6.153], [1.31, 3.554, 12.341], [8.66, 9.29, 10.671], [2.041, 4.934, 6.123], [6.105, 4.55, 8.036], [6.341, 0.931, 7.662], [5.152, 10.221, 9.92], [0.314, 2.493, 8.396], [7.405, 8.448, 8.242], [1.519, 10.178, 10.457], [0.814, 1.424, 7.306], [8.409, 8.034, 5.414], [5.873, 8.886, 7.853], [5.062, 5.252, 10.255], [0.693, 5.272, 6.99], [5.015, 10.095, 11.546], [5.147, 1.145, 11.997], [3.574, 0.929, 6.198], [9.287, 2.164, 8.79], [4.879, 2.632, 9.684], [3.861, 0.274, 7.674], [3.557, 9.505, 11.953], [2.281, 0.068, 5.686], [0.956, 9.034, 9.421], [9.65, 6.581, 15.904], [0.457, 3.67, 10.964], [3.385, 7.386, 14.77], [1.473, 6.102, 9.828], [8.605, 2.004, 10.319], [3.948, 5.916, 14.535], [0.086, 8.739, 14.144], [7.872, 6.982, 7.737], [10.147, 10.115, 5.635], [5.003, 0.852, 5.4], [6.162, 9.31, 12.38], [1.731, 7.702, 10.004], [0.218, 3.897, 7.655], [5.534, 2.454, 11.165], [10.129, 2.017, 13.866], [9.927, 5.966, 6.22], [1.153, 6.205, 8.218], [3.775, 5.672, 12.947], [7.592, 0.254, 5.409], [0.618, 5.966, 16.392], [3.555, 4.084, 8.163], [8.616, 0.42, 10.689], [7.146, 8.554, 14.874], [7.118, 2.526, 10.766], [1.997, 9.96, 12.021], [6.264, 4.364, 6.404], [4.023, 4.978, 11.512], [9.933, 8.77, 9.847], [0.241, 5.222, 10.474], [4.898, 4.13, 9.077], [9.529, 2.964, 11.24], [6.743, 2.852, 5.955], [3.355, 4.049, 6.538], [1.915, 0.846, 12.874], [0.94, 9.397, 7.788], [4.732, 4.597, 5.849], [8.635, 9.6, 5.937], [7.442, 8.626, 9.841], [4.588, 9.612, 22.785], [3.13, 5.225, 15.86], [3.383, 7.828, 20.837], [8.342, 2.532, 18.937], [9.536, 4.308, 19.167], [7.357, 0.866, 24.545], [2.059, 9.61, 22.579], [0.817, 2.613, 24.167], [7.357, 7.868, 24.556], [6.094, 8.131, 20.442], [7.357, 4.361, 24.551], [4.914, 4.366, 24.593], [2.502, 7.302, 16.564], [4.913, 7.86, 24.596], [4.592, 2.615, 22.78], [9.238, 7.748, 16.974], [8.623, 0.875, 20.926], [3.026, 0.895, 21.059], [3.07, 4.453, 20.728], [9.354, 9.766, 14.268], [6.062, 2.613, 24.174], [9.835, 9.612, 22.788], [2.177, 2.522, 20.251], [1.836, 2.888, 15.099], [7.082, 2.449, 20.521], [4.915, 0.865, 24.596], [7.308, 6.121, 22.596], [6.06, 9.612, 24.177], [3.161, 6.367, 18.446], [8.578, 7.833, 20.944], [7.39, 8.835, 17.027], [0.812, 6.113, 24.17], [7.21, 9.753, 20.453], [1.966, 9.66, 20.418], [10.291, 3.547, 17.474], [3.474, 7.863, 23.065], [6.056, 6.114, 24.177], [6.904, 3.144, 15.346], [1.475, 0.95, 19.165], [8.721, 7.864, 23.078], [2.592, 0.363, 16.829], [7.307, 9.614, 22.592], [7.172, 6.292, 20.494], [4.591, 6.115, 22.777], [10.169, 4.367, 24.598], [8.216, 4.391, 20.914], [2.11, 7.866, 24.543], [5.481, 3.433, 20.012], [9.837, 6.116, 22.784], [9.871, 7.858, 19.298], [4.736, 7.873, 18.879], [0.475, 5.71, 19.405], [3.477, 4.364, 23.062], [1.126, 8.955, 15.465], [8.361, 9.356, 18.773], [2.064, 2.615, 22.579], [5.362, 5.979, 19.664], [2.11, 4.36, 24.536], [9.923, 1.097, 19.218], [3.479, 0.863, 23.062], [8.725, 4.365, 23.076], [10.17, 0.864, 24.596], [9.84, 2.617, 22.784], [0.815, 9.61, 24.169], [10.44, 9.806, 19.992], [8.727, 0.864, 23.074], [2.11, 0.861, 24.533], [4.373, 1.631, 18.377], [4.44, 4.453, 18.784], [2.061, 6.119, 22.583], [10.168, 7.861, 24.6], [7.312, 2.619, 22.59], [10.005, 7.223, 14.437], [5.169, 0.788, 15.955], [7.133, 0.635, 13.917], [2.6, 3.577, 18.316], [1.161, 10.001, 16.949], [1.245, 8.598, 18.024], [6.674, 1.298, 15.469], [0.208, 2.872, 20.186], [5.55, 5.54, 14.845], [3.895, 8.502, 17.063], [0.896, 7.82, 20.652], [7.655, 0.484, 16.502], [1.507, 4.04, 16.671], [2.121, 6.259, 20.419], [4.294, 0.144, 17.792], [1.154, 2.289, 13.603], [6.046, 0.778, 20.56], [3.582, 9.717, 19.146], [7.615, 9.45, 13.537], [5.928, 4.54, 17.308], [5.871, 9.824, 18.18], [10.288, 0.411, 17.22], [1.032, 8.895, 12.827], [6.727, 4.765, 15.866], [8.491, 6.118, 19.0], [4.728, 3.582, 12.044], [6.282, 7.379, 17.586]]}, "structure_after_r2SCAN": {"cell_angstrom": [10.5, 10.5, 30.0], "elements": "O O O O Si O O Si Si Si O O Si O O O O Si Si O O O O O Si Si O Si O O O O O Si Si Si O Si Si Si Si O O O O O O Si O O O O O O O O O O Si Si Si O O Si O O Si O O O Si O O O O O Hf O O Hf O O O O Hf O O O O O O O Hf O Hf O Hf O O Hf O O Hf Hf Hf Hf O Hf Hf O O Hf O O Hf O O O O O O Hf Hf O Hf O O O O O Hf Hf Hf O O Hf O Hf O O Hf O O O O O O O V O V O O O O O Sn Sn V V O O V O O O O V O O O", "tags": "101101000001100010010001011001010111111110001101100101011110111010010001211112222122122111112211122211121112211212122121211121121212222212211222111111111111111111111111111", "positions_angstrom": [[2.705, 5.431, 10.636], [8.428, 9.501, 7.546], [1.155, 2.802, 9.763], [8.863, 5.952, 15.633], [6.46, 1.243, 6.07], [8.73, 8.798, 12.14], [7.334, 5.438, 5.786], [0.918, 10.482, 6.584], [5.293, 10.36, 8.314], [8.407, 6.592, 6.245], [3.147, 2.494, 6.153], [1.352, 3.747, 12.288], [8.691, 9.383, 10.63], [2.041, 4.934, 6.123], [6.105, 4.55, 8.036], [6.341, 0.931, 7.662], [5.271, 10.32, 9.916], [0.314, 2.493, 8.396], [7.405, 8.448, 8.242], [1.768, 10.337, 10.24], [0.814, 1.424, 7.306], [8.409, 8.034, 5.414], [5.873, 8.886, 7.853], [5.094, 5.305, 10.192], [0.693, 5.272, 6.99], [5.143, 10.225, 11.532], [5.217, 1.264, 12.022], [3.574, 0.929, 6.198], [9.287, 2.164, 8.79], [4.87, 2.658, 9.717], [3.861, 0.274, 7.674], [3.695, 9.613, 11.888], [2.281, 0.068, 5.686], [1.043, 9.132, 9.402], [10.147, 7.01, 15.693], [0.459, 3.733, 10.933], [3.854, 7.862, 14.522], [1.48, 6.167, 9.82], [8.589, 2.078, 10.319], [4.4, 6.382, 14.338], [0.335, 9.112, 13.904], [7.872, 6.982, 7.737], [10.147, 10.115, 5.635], [5.003, 0.852, 5.4], [6.323, 9.484, 12.334], [1.724, 7.764, 9.988], [0.218, 3.897, 7.655], [5.556, 2.573, 11.186], [10.652, 2.151, 14.102], [9.927, 5.966, 6.22], [1.153, 6.205, 8.218], [4.042, 5.973, 12.822], [7.592, 0.254, 5.409], [1.091, 6.388, 16.215], [3.555, 4.084, 8.163], [8.504, 0.5, 10.705], [7.349, 8.907, 14.753], [7.133, 2.69, 10.757], [2.202, 10.233, 11.821], [6.264, 4.364, 6.404], [4.085, 5.124, 11.465], [10.023, 9.012, 9.863], [0.244, 5.282, 10.451], [4.898, 4.13, 9.077], [9.566, 2.977, 11.258], [6.743, 2.852, 5.955], [3.355, 4.049, 6.538], [2.214, 1.147, 12.633], [0.94, 9.397, 7.788], [4.732, 4.597, 5.849], [8.635, 9.6, 5.937], [7.518, 8.614, 9.836], [5.246, 10.424, 22.501], [3.675, 5.735, 15.719], [4.047, 8.607, 20.574], [8.928, 3.355, 18.659], [10.158, 5.083, 18.944], [8.015, 1.678, 24.261], [2.717, 10.422, 22.295], [1.475, 3.424, 23.883], [8.014, 8.68, 24.272], [6.75, 8.931, 20.133], [8.014, 5.173, 24.267], [5.571, 5.178, 24.309], [3.064, 7.882, 16.364], [5.571, 8.672, 24.312], [5.25, 3.426, 22.496], [9.758, 8.286, 16.628], [9.298, 1.682, 20.611], [3.709, 1.698, 20.768], [3.714, 5.269, 20.496], [9.549, 10.048, 14.121], [6.72, 3.425, 23.89], [10.493, 10.424, 22.504], [2.792, 3.355, 20.054], [2.412, 3.364, 14.878], [7.684, 3.2, 20.231], [5.573, 1.677, 24.312], [7.966, 6.933, 22.312], [6.718, 10.424, 23.893], [3.764, 7.081, 18.239], [9.248, 8.628, 20.675], [7.946, 9.406, 16.752], [1.469, 6.925, 23.886], [7.945, 10.508, 20.183], [2.578, 10.526, 20.123], [10.977, 3.941, 17.386], [4.132, 8.674, 22.781], [6.714, 6.925, 23.893], [7.338, 3.633, 14.972], [2.108, 1.828, 18.932], [9.379, 8.676, 22.794], [3.03, 0.878, 16.453], [7.964, 10.426, 22.308], [7.812, 7.101, 20.208], [5.248, 6.926, 22.493], [10.827, 5.178, 24.314], [8.851, 5.182, 20.627], [2.768, 8.678, 24.259], [6.025, 4.082, 19.697], [10.495, 6.928, 22.5], [10.519, 8.616, 18.99], [5.318, 8.626, 18.654], [1.098, 6.503, 19.166], [4.134, 5.176, 22.778], [1.501, 9.522, 15.039], [8.929, 9.974, 18.451], [2.721, 3.427, 22.295], [5.989, 6.7, 19.474], [2.768, 5.171, 24.252], [10.596, 1.991, 18.851], [4.136, 1.675, 22.778], [9.382, 5.177, 22.792], [10.828, 1.676, 24.312], [10.497, 3.428, 22.5], [1.473, 10.422, 23.885], [11.074, 10.607, 19.554], [9.385, 1.676, 22.79], [2.768, 1.672, 24.249], [4.96, 2.273, 17.866], [5.055, 5.222, 18.537], [2.718, 6.931, 22.299], [10.826, 8.673, 24.316], [7.97, 3.43, 22.306], [10.459, 7.55, 14.191], [5.595, 1.292, 15.536], [7.482, 0.994, 13.55], [3.231, 4.3, 18.129], [1.586, 10.559, 16.499], [1.734, 9.165, 17.58], [7.11, 1.784, 15.059], [0.827, 3.732, 19.998], [6.03, 6.053, 14.551], [4.464, 9.079, 16.75], [1.559, 8.658, 20.329], [8.095, 1.056, 16.141], [2.107, 4.524, 16.463], [2.749, 7.063, 20.17], [4.834, 0.775, 17.357], [1.574, 2.546, 13.56], [6.732, 1.494, 20.172], [4.06, 10.404, 18.761], [7.815, 9.722, 13.385], [6.483, 5.108, 17.005], [6.373, 10.482, 17.781], [10.815, 1.036, 16.939], [1.115, 9.247, 12.506], [7.225, 5.245, 15.533], [9.127, 6.881, 18.73], [4.713, 3.705, 12.037], [6.862, 8.006, 17.433]]}, "run_times": ["melt and quench of 2 cells with the learned potential PET-MAD, 64 runs (171 atoms): 2,137 to 6,844 s each on 4 vCPUs (AMD EPYC, Intel Xeon).", "r²SCAN relaxation, 128 runs (171 atoms): 112 to 1,856 s each on 16 vCPUs (AMD EPYC, Intel Xeon).", "HSE06 single point, 4 runs (171 atoms): 634 to 1,281 s each on 16 vCPUs (AMD EPYC, Intel Xeon)."]}